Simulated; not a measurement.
{"formula": "Pd2Cu3Ga8", "space_group": "Cmmm", "property": "optical response and colour of a metal", "method": {"name": "r²SCAN", "program": "dft", "known_error": "In our tests on 21 metals, its reflectance near 633 nm missed the measured one by 4 percentage points in the median, but by 19 to 28 in copper, TiN and AuAl₂, and in an earlier test by 38 in VN."}, "notes": ["The spectrum is that of independent particles, without local fields or spin–orbit coupling. The free electrons' damping isn't calculated, but taken as 0.1 eV. The transitions between bands are smeared by 0.1 eV, and their lifetimes, which would smooth peaks and dips, are left out.", "A reflectance is a flat surface's at normal incidence, and the colour is that of its mirror reflection in daylight. They and ε are means over polarisations. The film is free-standing and has that mean ε, and the sunlight is AM1.5G. The sphere is far smaller than the wavelength, and a value for a range is a mean over photon energy. The dip is the lowest clear local minimum from 390 to 750 nm, and its place is only rough.", "r²SCAN puts the filled d bands of Cu too high, so any transitions from them begin too low, in a true metal by some tenths of an eV.", "The lowest plasmon is taken as the first energy at which ε₁ rises through zero with an ε₂ under 2, or under 5 if that zero is sharp. The strongest peak of energy loss can lie far higher. Over 8 eV ε₁ often grazes zero, so the plasmon can be many eV wide, and another zero could have counted. Its energy hasn't been tested against measurement."], "values": {"unscreened_plasma_energy_of_free_electrons_eV": 6.66, "least_unscreened_plasma_energy_over_polarisations_eV": 5.81, "polarisation_of_plasmon_and_onset": "along c", "lowest_plasmon_eV": 14.73, "interband_onset_eV": null, "reflectance_percent": {"450 nm": 67, "550 nm": 67, "633 nm": 66, "650 nm": 66}, "permittivity_at_633_nm": {"ε1": -10, "ε2": 24}, "dip_in_reflectance": {"wavelength_nm": 630, "reflectance_percent": 66}, "interband_ε2": {"0.5 eV": 93, "0.75 eV": 59, "1 eV": 36, "1.25 eV": 25, "1.5 eV": 21, "2 eV": 23, "3 eV": 13, "5 eV": 5.9}, "plasmonic_quality_−ε1/ε2_at_633_nm": 0.43, "colour_CIELAB": {"L*": 85, "a*": -1, "b*": -1, "C*": 1}, "sunlight_absorbed_by_an_opaque_piece_percent": 26, "daylight_through_a_10_nm_film_percent": 17, "width_of_hyperbolic_range_eV": 0.0, "absorption_of_a_small_sphere_in_water_um2_per_um3": {"400 to 700 nm": 12, "700 to 1350 nm": 3.6}, "mean_interband_ε2_from_800_to_2500_nm": 43}, "structure": {"cell": {"a": 8.138, "b": 12.735, "c": 3.948}, "sites": [["Pd", "4i", 0, 0.2668, 0], ["Cu", "2a", 0, 0, 0], ["Cu", "4h", 0.2285, 0, 0.5], ["Ga", "4j", 0, 0.1388, 0.5], ["Ga", "4j", 0, 0.3961, 0.5], ["Ga", "8p", 0.2428, 0.1286, 0]], "relaxed_in": "r²SCAN", "starting_structure": "a calculated one from the Alexandria database"}, "ground_state": {"method": "r²SCAN", "program": "dft", "energy_above_hull_meV_per_atom": 45, "magnetic_order": "none"}, "notes_on_the_results": {"notes": ["The free electrons' plasma energy is 6.66 eV (6.9 along a, 5.8 along b and 7.2 along c). The plasmon is given for light polarised along c, where the crystal conducts best. With the transitions between bands, the lowest plasmon lies at 14.73 eV, where that polarisation's ε₁ rises through zero and ε₂, with the free electrons' part, is 0.66.", "For light polarised along c, the ε₂ of the transitions between bands is already over 1 at 0.3 eV, the lowest energy that is looked at, so no onset is given. A clear window, in which it stays under 1 just above the plasmon, is looked for only where the plasmon lies under 5 eV.", "At 633 nm, depending on the polarisation, it reflects 63% along a, 68% along b and 66% along c, a contrast of 4 points by the unrounded values.", "The absorption of a small sphere of it in water has no strong, clear peak between 0.5 and 5 eV, but rises to 88 μm² per μm³ by 5 eV. The sphere's plasmon needs ε₁ near −3.5 and a small ε₂.", "The remaining notes are on the crystal's structure and ground state.", "The crystal's relaxation began in space group P2/m with 13 atoms in the primitive cell, and ended within 0.03 Å of the higher symmetry of space group Cmmm."]}, "run_times": {"this_property": ["r²SCAN single point with independent-particle optics (13 atoms, 288 k-points, 72-point k-mesh for the optics, 173 bands, k·p interpolation between the k-points): 34 s on 16 vCPUs (AMD EPYC)."]}}